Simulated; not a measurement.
{"material": "amorphous SiO₂/largely crystalline HfO₂ with an oxide layer of 50% Sm and 50% Sr", "family": "dipole layers between amorphous silica and largely crystalline hafnia", "design": {"dopant": "Sm", "codopant": "Sr", "share": 50}, "added_cations_1e14_per_cm2": {"Sm": 3.63, "Sr": 3.63}, "method": "Learned potentials made this structure. NEP89 quenched the two films, and PET-MAD relaxed them, and then, with every mass set to 25 u, melted the middle of the stack at 5000 K, held it at 3200 K for 4.5 ps, cooled it to 1400 K in 9 ps and then to 100 K, and relaxed it. r²SCAN in our DFT code at 500 eV (PAW, Γ point, dipole correction) then relaxed it for up to 12 steps, towards 0.12 eV/Å. Atoms tagged 0 stayed where the potentials put them, and those tagged 2 moved as one body. The undoped stacks' and crystalline oxides' values were calculated beforehand in our DFT code, with the same PAW files. A threshold shift is the vacuum step of a blank, which is the same stack with a layer of HfO₂, less this stack's. The learned potential is poor for open 4f shells, so it melted Y in place of Sm, and only the DFT relaxation tells the two apart. There Sm is trivalent, with its 4f electrons held in the core, so their levels are left out of the gap.", "check_against_measurements": "This method missed its check: for six elements, differences between mean shifts were 0.32 V off, where 0.25 was allowed and predicting no change gives 0.44. That supports a large change's direction, and not its size. The other quantities are unchecked. No measured shift was compared for Sm. Measured with Sr alone, in other stacks: the most negative of five caps of unknown dose (Kirsch et al., Applied Physics Letters, 2008), whose shifts were 0.25 to 0.6 V in size (Sivasubramani et al., VLSI Symposium 2007).", "limits": "There is no silicon channel, gate metal or fixed charge, and the layer was put at the interface by hand. The potentials have no explicit long-range electrostatics. PET-MAD's energies favour large dipoles more than r²SCAN's do, so it probably exaggerates differences between layers. The slab's free faces can set its gap. The melt's height is fixed by an assumed volume for each oxide, which the added thickness mostly repeats.", "note": "This is one small glass. Its step scatters from glass to glass by 0.6 to 1.2 V, depending on the layer, so only the mean of many is a prediction. A state's shares are as our DFT code divides it among the atoms, and another division would give other shares.", "caution": "Some of these results are doubtful; see the notes after them.", "zero_of_the_shifts": "The blank only adds HfO₂ to HfO₂, which should shift nothing, yet its vacuum step lies 0.26 ± 0.05 V from that of the stack with no layer, for an unknown cause. So the zero of these shifts is unsure by about that much, and those from the blank were mostly more negative than the measured ones.", "threshold_shift_of_all_cells_V": {"mean": -0.923, "standard_error": 0.067, "cells": 128, "mean_from_the_stack_with_no_layer": -0.659}, "r2SCAN": {"vacuum_step_hafnia_less_silica_eV": -0.336, "slab_gap_eV": 3.785, "highest_filled_state_shares": {"Si": 0.01, "O": 0.95, "Hf": 0.02, "Sr": 0.01, "Sm": 0.02}, "lowest_empty_state_shares": {"Si": 0.0, "O": 0.42, "Hf": 0.57, "Sr": 0.0, "Sm": 0.0}, "threshold_shift_V": -0.93, "largest_force_left_eV_per_angstrom": 0.115, "dopants": {"Sm": {"effective_coordination_number": 5.24, "oxygen_bond_angstrom": 2.31, "share_of_its_oxygens_on_Si": 0.22, "share_of_its_oxygens_on_Hf": 0.83}, "Sr": {"effective_coordination_number": 5.19, "oxygen_bond_angstrom": 2.539, "share_of_its_oxygens_on_Si": 0.63, "share_of_its_oxygens_on_Hf": 0.42}}, "Si_O_Si_bridges": 42, "oxygens_on_one_Si": 12, "O_O_bonds": 0}, "structure_from_the_learned_potentials": {"cell_angstrom": [10.5, 10.5, 29.0], "elements": "Si O Si O O O O O O Si O O Si O O O Si O O O Si O O O Si O O O O O Si O Si Si Si Si Si Si O O O O O Si Si O O O Si O O Si O Si Si O O Si O Si O O O O Si O O O O O Si O O O O Hf O O O O Hf O O Hf O Hf Hf O O O O O Hf O Hf O Hf O Hf Hf Hf O Hf O Hf O Hf O Hf O O Hf O O Hf O Hf O O O O O O Hf Hf Hf Hf O O O O Hf O O O O O O O O O Hf O O O O O Sr Sm O O Sm Sr O Sm Sm O Sr Sr O O O", "tags": "110101100111101110000000111110101111000111001001001010011001101110010001122221121222121211112112111212122211222112112211121112211222222211112212111111111111111111", "positions_angstrom": [[9.495, 2.974, 16.626], [4.297, 0.255, 9.349], [9.562, 9.841, 6.405], [9.482, 6.755, 11.96], [8.583, 8.67, 5.797], [9.742, 4.258, 11.238], [0.681, 1.94, 11.687], [3.155, 3.699, 7.96], [9.185, 4.072, 5.7], [3.151, 5.054, 12.652], [3.359, 8.371, 10.121], [0.154, 9.076, 11.861], [7.825, 7.748, 9.571], [2.905, 9.26, 7.693], [3.388, 5.731, 9.769], [5.615, 2.685, 10.01], [3.06, 9.725, 9.277], [1.441, 1.63, 7.396], [7.373, 2.01, 5.88], [2.531, 6.176, 7.41], [7.741, 3.559, 6.331], [5.068, 5.57, 7.69], [2.299, 7.861, 5.47], [6.284, 1.317, 8.151], [2.088, 0.972, 11.566], [1.161, 3.151, 9.637], [9.384, 8.252, 9.732], [4.677, 4.683, 12.197], [3.407, 1.87, 11.161], [8.574, 0.166, 7.422], [6.747, 9.698, 11.814], [7.752, 3.458, 7.987], [2.712, 6.966, 10.598], [7.007, 2.463, 9.103], [5.96, 4.968, 13.222], [4.775, 1.343, 10.469], [7.122, 0.737, 6.895], [2.515, 6.272, 5.793], [0.587, 4.054, 7.416], [2.292, 0.357, 12.983], [5.739, 0.501, 11.503], [1.894, 4.285, 11.903], [2.121, 0.061, 5.492], [1.067, 1.28, 5.827], [8.619, 5.497, 11.359], [4.037, 5.784, 5.316], [10.129, 0.573, 5.493], [1.108, 6.998, 10.319], [3.575, 5.255, 8.244], [0.416, 9.106, 6.917], [6.19, 3.618, 14.052], [7.108, 8.424, 6.496], [8.18, 2.091, 16.197], [5.492, 5.781, 6.13], [1.964, 9.177, 6.367], [6.91, 8.724, 10.485], [6.237, 8.798, 13.016], [1.657, 3.068, 8.132], [7.347, 8.009, 8.056], [0.719, 3.513, 11.143], [7.918, 6.157, 10.012], [6.373, 9.893, 6.337], [2.937, 6.635, 12.172], [2.988, 4.906, 14.23], [10.377, 7.8, 11.009], [0.985, 2.749, 5.118], [1.237, 5.369, 5.244], [8.113, 2.051, 10.158], [6.233, 7.219, 5.864], [6.572, 4.59, 5.804], [0.334, 4.105, 5.815], [7.406, 4.988, 12.294], [9.758, 10.444, 17.306], [2.44, 8.107, 22.062], [0.677, 3.174, 23.877], [4.189, 6.993, 22.348], [5.935, 5.587, 21.863], [4.022, 9.846, 19.376], [5.417, 2.28, 17.975], [7.693, 0.367, 23.814], [6.049, 9.02, 19.404], [4.185, 3.178, 23.875], [0.684, 0.364, 23.819], [4.183, 1.742, 22.35], [2.022, 10.452, 17.224], [0.689, 6.99, 22.355], [9.544, 3.714, 19.992], [7.681, 3.176, 23.873], [7.688, 2.775, 20.227], [3.833, 1.349, 15.853], [9.607, 7.823, 18.064], [0.67, 9.519, 15.096], [9.431, 4.326, 23.45], [2.49, 2.179, 18.322], [5.806, 3.26, 19.623], [2.427, 0.33, 21.865], [9.356, 8.711, 19.855], [6.18, 4.858, 18.292], [7.761, 0.301, 17.044], [2.431, 4.325, 23.45], [2.402, 8.742, 19.9], [5.933, 2.858, 22.055], [0.655, 8.888, 16.956], [4.182, 5.617, 23.816], [0.679, 1.74, 22.348], [4.195, 8.425, 23.877], [6.116, 8.165, 14.912], [7.724, 7.202, 15.566], [5.934, 4.327, 23.444], [7.689, 8.426, 23.875], [5.94, 8.11, 22.053], [2.54, 3.279, 19.971], [0.684, 9.908, 19.458], [9.432, 5.586, 21.869], [0.668, 1.171, 18.328], [9.636, 2.61, 18.276], [9.442, 9.578, 23.446], [9.442, 8.108, 22.061], [4.093, 7.364, 20.188], [6.016, 7.52, 18.128], [7.66, 7.717, 20.283], [0.694, 8.423, 23.882], [0.857, 7.019, 16.154], [4.596, 6.128, 18.607], [4.077, 0.758, 17.723], [7.684, 1.742, 22.344], [5.942, 9.575, 23.445], [9.102, 5.33, 19.07], [0.638, 7.426, 20.287], [5.936, 0.333, 21.863], [7.68, 5.619, 23.822], [7.689, 6.993, 22.349], [4.186, 0.367, 23.818], [2.43, 2.854, 22.065], [9.438, 0.333, 21.858], [2.425, 5.582, 21.867], [4.104, 4.532, 19.773], [2.158, 7.854, 18.173], [1.018, 4.494, 19.601], [4.239, 2.047, 20.317], [0.683, 5.615, 23.827], [2.44, 9.576, 23.45], [5.863, 10.212, 17.701], [9.431, 2.86, 22.056], [7.395, 9.826, 15.424], [4.317, 8.307, 15.634], [8.154, 10.387, 12.188], [7.498, 2.239, 12.605], [1.861, 0.832, 15.069], [3.491, 5.556, 17.101], [9.332, 4.557, 16.493], [0.614, 6.104, 18.253], [9.683, 0.252, 10.252], [7.875, 9.988, 19.138], [7.893, 6.135, 17.398], [2.882, 6.767, 15.416], [0.406, 2.23, 16.179], [4.74, 3.608, 15.95], [9.255, 8.714, 13.941], [0.671, 2.069, 20.267], [1.86, 0.036, 10.144], [5.622, 6.261, 14.102]]}, "structure_after_r2SCAN": {"cell_angstrom": [10.5, 10.5, 29.0], "elements": "Si O Si O O O O O O Si O O Si O O O Si O O O Si O O O Si O O O O O Si O Si Si Si Si Si Si O O O O O Si Si O O O Si O O Si O Si Si O O Si O Si O O O O Si O O O O O Si O O O O Hf O O O O Hf O O Hf O Hf Hf O O O O O Hf O Hf O Hf O Hf Hf Hf O Hf O Hf O Hf O Hf O O Hf O O Hf O Hf O O O O O O Hf Hf Hf Hf O O O O Hf O O O O O O O O O Hf O O O O O Sr Sm O O Sm Sr O Sm Sm O Sr Sr O O O", "tags": "110101100111101110000000111110101111000111001001001010011001101110010001122221121222121211112112111212122211222112112211121112211222222211112212111111111111111111", "positions_angstrom": [[9.644, 2.769, 16.328], [4.336, 0.221, 9.36], [9.562, 9.841, 6.405], [9.506, 6.684, 11.901], [8.583, 8.67, 5.797], [9.753, 4.195, 11.203], [0.757, 1.883, 11.725], [3.155, 3.699, 7.96], [9.185, 4.072, 5.7], [3.214, 4.887, 12.485], [3.356, 8.366, 10.136], [0.181, 9.006, 11.822], [7.851, 7.721, 9.557], [2.905, 9.26, 7.693], [3.423, 5.736, 9.764], [5.613, 2.707, 9.952], [3.088, 9.714, 9.265], [1.441, 1.63, 7.396], [7.373, 2.01, 5.88], [2.531, 6.176, 7.41], [7.741, 3.559, 6.331], [5.068, 5.57, 7.69], [2.299, 7.861, 5.47], [6.284, 1.317, 8.151], [2.154, 0.923, 11.45], [1.076, 3.01, 9.598], [9.423, 8.188, 9.681], [4.737, 4.589, 12.002], [3.422, 1.896, 11.079], [8.574, 0.166, 7.422], [6.755, 9.708, 11.792], [7.752, 3.458, 7.987], [2.739, 6.95, 10.61], [7.027, 2.453, 9.121], [5.956, 4.887, 13.096], [4.823, 1.358, 10.447], [7.122, 0.737, 6.895], [2.515, 6.272, 5.793], [0.587, 4.054, 7.416], [2.491, 0.123, 12.735], [5.797, 0.529, 11.467], [1.919, 4.263, 11.704], [2.121, 0.061, 5.492], [1.067, 1.28, 5.827], [8.627, 5.429, 11.314], [4.037, 5.784, 5.316], [10.129, 0.573, 5.493], [1.144, 6.941, 10.305], [3.575, 5.255, 8.244], [0.416, 9.106, 6.917], [6.149, 3.572, 13.987], [7.108, 8.424, 6.496], [8.366, 1.929, 15.718], [5.492, 5.781, 6.13], [1.964, 9.177, 6.367], [6.983, 8.738, 10.464], [6.093, 8.801, 12.912], [1.657, 3.068, 8.132], [7.347, 8.009, 8.056], [0.705, 3.433, 11.101], [7.914, 6.126, 9.985], [6.373, 9.893, 6.337], [2.98, 6.538, 12.177], [3.042, 4.607, 14.036], [10.397, 7.737, 10.964], [0.985, 2.749, 5.118], [1.237, 5.369, 5.244], [8.128, 2.011, 10.163], [6.233, 7.219, 5.864], [6.572, 4.59, 5.804], [0.334, 4.105, 5.815], [7.434, 4.927, 12.262], [9.861, 10.219, 16.942], [2.474, 7.706, 21.736], [0.711, 2.773, 23.551], [4.222, 6.593, 22.023], [5.968, 5.186, 21.537], [4.106, 9.549, 19.166], [5.6, 2.15, 17.723], [7.727, -0.034, 23.488], [6.15, 8.818, 19.172], [4.218, 2.777, 23.55], [0.717, -0.036, 23.494], [4.216, 1.342, 22.025], [2.173, 10.258, 17.09], [0.722, 6.59, 22.03], [9.547, 3.424, 19.707], [7.714, 2.776, 23.547], [7.693, 2.529, 19.937], [4.077, 1.108, 15.764], [9.709, 7.563, 17.776], [1.005, 9.252, 14.895], [9.465, 3.926, 23.124], [2.526, 2.073, 18.016], [5.835, 3.139, 19.358], [2.461, -0.07, 21.54], [9.466, 8.39, 19.595], [6.102, 4.741, 18.007], [7.874, 0.212, 16.883], [2.464, 3.925, 23.125], [2.451, 8.447, 19.645], [5.966, 2.457, 21.73], [0.802, 8.666, 16.771], [4.215, 5.217, 23.491], [0.712, 1.339, 22.022], [4.229, 8.025, 23.551], [6.142, 8.083, 14.76], [7.77, 7.05, 15.265], [5.968, 3.927, 23.119], [7.722, 8.026, 23.549], [5.973, 7.71, 21.728], [2.562, 3.082, 19.718], [0.726, 9.596, 19.111], [9.466, 5.186, 21.544], [0.75, 0.947, 18.041], [9.585, 2.29, 17.951], [9.476, 9.178, 23.12], [9.476, 7.707, 21.736], [4.076, 7.044, 19.926], [5.95, 7.393, 17.819], [7.706, 7.404, 19.924], [0.727, 8.022, 23.557], [0.83, 6.866, 15.774], [4.493, 5.989, 18.244], [4.19, 0.623, 17.681], [7.718, 1.342, 22.018], [5.975, 9.175, 23.12], [9.096, 5.009, 18.778], [0.705, 7.132, 19.998], [5.97, -0.067, 21.537], [7.714, 5.218, 23.496], [7.722, 6.593, 22.024], [4.219, -0.034, 23.493], [2.464, 2.454, 21.739], [9.471, -0.068, 21.533], [2.459, 5.181, 21.541], [4.063, 4.337, 19.413], [2.264, 7.586, 17.887], [0.985, 4.174, 19.341], [4.285, 1.772, 19.944], [0.716, 5.214, 23.501], [2.474, 9.175, 23.125], [6.001, 10.128, 17.612], [9.465, 2.46, 21.731], [7.44, 9.708, 15.315], [4.363, 8.231, 15.506], [8.175, 10.314, 12.251], [7.725, 2.08, 13.126], [2.12, 0.643, 14.866], [3.344, 5.398, 16.77], [9.6, 4.36, 16.235], [0.661, 5.69, 17.731], [9.66, 0.217, 10.292], [8.044, 9.726, 18.872], [7.856, 6.048, 17.227], [2.89, 6.743, 14.942], [0.566, 2.032, 15.961], [4.633, 3.466, 15.815], [9.406, 8.514, 13.953], [0.705, 1.732, 19.958], [1.852, 0.05, 10.024], [5.54, 6.205, 13.919]]}, "notes_on_the_results": {"known_limit": "Where our DFT code holds a lanthanide's 4f shell in the core, it uses pslibrary's PAW files with an added f projector. That projector was set by agreement with VASP, so a repeat in VASP isn't wholly independent. "}, "run_times": ["melt and quench of 2 cells with the learned potential PET-MAD, 64 runs (162 atoms): 2,085 to 5,682 s each on 4 vCPUs (AMD EPYC, Intel Xeon).", "r²SCAN relaxation in our DFT code, 128 runs (162 atoms): 158 to 825 s each on 16 vCPUs (AMD EPYC, Intel Xeon).", "HSE06 single point in our DFT code, 4 runs (162 atoms): 717 to 1,024 s each on 16 vCPUs (Intel Xeon)."]}